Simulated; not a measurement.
{"formula": "AgMn7O12", "space_group": "Im-3", "property": "orbital make-up of the electronic states", "method": {"name": "r²SCAN+U (U = 1.7 eV on Mn), with Löwdin's projections of the states", "program": "our DFT code", "known_error": "In our tests on eleven compounds of Cr to Ni, VASP's U, which acts on other orbitals than our DFT code's, gave the d states 1 to 9 points more of the valence edge, in one made the lowest empty state another band's, and moved the d states' centre up by up to 0.4 eV and the anion's p down by up to 0.6 in the five where those were compared, while another choice of orbitals often changes a share by 10 to 60% of itself."}, "notes": ["Our DFT code projects the states on free atoms' orbitals, made orthogonal by Löwdin's method, and our own script averages over energy, so counts and shares are approximate.", "A shell's centre is the mean energy of the middle 80% of its filled states, over all its element's atoms, and its marks are the means around their 10% and 90% points. Its count includes its share of the bonds, so a formally empty shell has one too.", "What a shell has below the lowest energy that is counted, as in the 2s bands of N, O and F, is left out, so its count can be short.", "Energies are from the Fermi level, and states are counted down to −12 eV. A shell may have gaps between its marks, so its centre is a mean and needn't be a level. Weight in a distant band can pull a mark far out, and the centre too.", "The U lowers the filled states of the shell that it acts on and raises the empty ones, so these figures depend on its size.", "Densities of states are of both spins, and are converged to about 5%, except beside narrow peaks and in dips. Those at the Fermi level are averaged over about 0.1 eV, so beside a steep edge they take in its tail.", "The rest of the states lies in shells that aren't named, such as most elements' outer s, or in no orbital, as between the atoms. Most metals' empty p shells aren't projected on, so their neighbours' counts and shares take in part of that weight.", "The remaining notes are on the crystal's structure and ground state.", "r²SCAN+U can choose the wrong magnetic order, or give one to a crystal that really has none."], "caution": "The crystal's structure or ground state is in some doubt; see the notes after the results.", "structure": {"cell": {"a": 7.348}, "sites": [["Ag", "2a", 0, 0, 0], ["Mn", "6b", 0, 0.5, 0.5], ["Mn", "8c", 0.25, 0.25, 0.25], ["O", "24g", 0, 0.1847, 0.3143]], "relaxed_in": "r²SCAN+U (U = 1.7 eV on Mn)", "starting_structure": "a calculated one from the Alexandria database"}, "values": {"filled_shells": {"Ag 4d": {"electrons_per_atom": 9.9, "centre_eV": -1.75, "lower_mark_eV": -3.5, "upper_mark_eV": -0.9}, "Mn 3d": {"electrons_per_atom": 4.9, "centre_eV": -4.57, "lower_mark_eV": -6.8, "upper_mark_eV": -2.0}, "O 2p": {"electrons_per_atom": 5.0, "centre_eV": -4.16, "lower_mark_eV": -6.6, "upper_mark_eV": -1.5}}, "states_at_the_fermi_level_per_eV_per_atom": 0.19, "mean_states_per_eV_per_atom_in_ranges_from_the_fermi_level": {"−1.5 to 0 eV": 0.45, "−0.3 to 0 eV": 0.23, "0 to 0.3 eV": 0.15, "0 to 1.5 eV": 0.14}, "shares_at_the_fermi_level_percent": {"Mn 3d": 53, "O 2p": 38, "Ag 4d": 1, "the rest": 8}, "states_at_the_fermi_level_per_eV_per_atom_of_its_element": {"Ag 4d": 0.034, "Mn 3d": 0.29, "O 2p": 0.12}}, "ground_state": {"method": "r²SCAN+U", "program": "our DFT code", "energy_above_hull_meV_per_atom": 33, "magnetic_order": "ferromagnetic", "kind_of_order_is_decided_in_this_method": false}, "notes_on_the_results": {"notes": ["Within 1.5 eV of the Fermi level the density of states, per eV and atom and averaged over about 0.1 eV, is highest (0.93) at −1.05 eV. It stays above half of that from −1.53 to −0.78 eV, which reaches beyond those 1.5 eV. Within 1.5 eV of the Fermi level it is lowest (0.016) at −0.55 eV.", "The remaining notes are on the crystal's structure and ground state.", "The Mn ions lie on a symmetry axis and, by a rough count from the net moment, may have their d level partly filled, and no run started from a Jahn–Teller distortion that alternates from ion to ion. So r²SCAN+U could have missed a gap that needs such a distortion, or an order of the orbitals or charges.", "The electrons with a U may settle in several states, and this is the lowest that a search found in this cell.", "The crystal comes out as a metal with its U, which suits insulators: a U favours moments, and an order of charges or orbitals that would open a gap can be missed."]}, "run_times": {"this_property": ["Our DFT code, r²SCAN+U single point with density of states (20 atoms, 7×7×7 k-mesh, 13×13×13 k-mesh for the density of states, spin-polarised): 36 s on 16 vCPUs (AMD EPYC)."]}}